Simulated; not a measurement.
{"formula": "CaYPd6", "space_group": "P4/mmm", "property": "optical response and colour of a metal", "method": {"name": "r²SCAN", "program": "dft", "known_error": "In our tests on 21 metals, its reflectance near 633 nm missed the measured one by 4 percentage points in the median, but by 19 to 28 in copper, TiN and AuAl₂, and in an earlier test by 38 in VN."}, "notes": ["The spectrum is that of independent particles, without local fields or spin–orbit coupling. The free electrons' damping isn't calculated, but taken as 0.1 eV. The transitions between bands are smeared by 0.1 eV, and their lifetimes, which would smooth peaks and dips, are left out.", "A reflectance is a flat surface's at normal incidence, and the colour is that of its mirror reflection in daylight. They and ε are means over polarisations. The film is free-standing and has that mean ε, and the sunlight is AM1.5G. The sphere is far smaller than the wavelength, and a value for a range is a mean over photon energy. The dip is the lowest clear local minimum from 390 to 750 nm, and its place is only rough.", "The lowest plasmon is taken as the first energy at which ε₁ rises through zero with an ε₂ under 2, or under 5 if that zero is sharp. The strongest peak of energy loss can lie far higher. Over 8 eV ε₁ often grazes zero, so the plasmon can be many eV wide, and another zero could have counted. Its energy hasn't been tested against measurement."], "structure": {"cell": {"a": 4.102, "c": 8.161}, "sites": [["Ca", "1a", 0, 0, 0], ["Y", "1b", 0, 0, 0.5], ["Pd", "1c", 0.5, 0.5, 0], ["Pd", "1d", 0.5, 0.5, 0.5], ["Pd", "4i", 0, 0.5, 0.2524]], "relaxed_in": "r²SCAN", "starting_structure": "a calculated one, made by putting other elements into a structure from the Materials Project or the Crystallography Open Database and relaxing it with the learned potential PET-OMat"}, "values": {"unscreened_plasma_energy_of_free_electrons_eV": 4.43, "polarisation_of_plasmon_and_onset": "none, as they are those of the mean ε", "lowest_plasmon_eV": 8.9, "interband_onset_eV": null, "reflectance_percent": {"450 nm": 50, "550 nm": 49, "633 nm": 42, "650 nm": 44}, "permittivity_at_633_nm": {"ε1": 6.0, "ε2": 14}, "dip_in_reflectance": {"wavelength_nm": 620, "reflectance_percent": 42}, "interband_ε2": {"0.5 eV": 7.4, "0.75 eV": 3.5, "1 eV": 5.7, "1.25 eV": 20, "1.5 eV": 21, "2 eV": 13, "3 eV": 18, "5 eV": 9.0}, "colour_CIELAB": {"L*": 74, "a*": -4, "b*": -3, "C*": 5}, "sunlight_absorbed_by_an_opaque_piece_percent": 49, "daylight_through_a_10_nm_film_percent": 25, "width_of_hyperbolic_range_eV": 0.0, "absorption_of_a_small_sphere_in_water_um2_per_um3": {"400 to 700 nm": 13, "700 to 1350 nm": 6.0}, "mean_interband_ε2_from_800_to_2500_nm": 11}, "ground_state": {"method": "r²SCAN", "program": "dft", "energy_above_hull_meV_per_atom": 27, "magnetic_order": "none"}, "notes_on_the_results": {"notes": ["The free electrons' plasma energy is 4.43 eV (4.4 across c and 4.5 along c). The mean ε₁ first rises through zero at 0.92 eV, but with an ε₂ of 6.4 that is too damped to count as a plasmon. The lowest zero that is sharp, or has little loss, is the plasmon at 8.90 eV.", "Up to 8 eV, the mean ε₂ of the transitions between bands has local peaks of 22 at 1.4 eV and 20 at 2.3 eV. It is already over 1 at 0.3 eV, the lowest energy that is looked at, so no onset is given. A clear window, in which it stays under 1 just above the plasmon, is looked for only where the plasmon lies under 5 eV.", "Between 0.5 and 5 eV, a small sphere of it in water absorbs with its most prominent peak at 0.89 eV, where its cross-section for each volume is 14 μm² per μm³ and ε is −2.8 + 6.4i for the polarisation that absorbs most. By 5 eV that cross-section has risen further, to 59. The sphere's plasmon needs ε₁ near −3.5 and a small ε₂.", "From 4.54 eV to 4.69 eV, ε₁ is negative for one polarisation and positive for another, and that is the widest of several such stretches. But to count as hyperbolic it has to be larger in size than ε₂ in both, and no such range is 0.05 eV wide. Within that stretch it comes nearest at 4.64 eV, where ε is −1.6 + 9.1i across c and 0.24 + 9.5i along c."]}, "run_times": {"this_property": ["r²SCAN single point with independent-particle optics (8 atoms, 432 k-points, 148 bands, k·p interpolation between the k-points): 1.8 min on 4 vCPUs (AMD EPYC)."]}}